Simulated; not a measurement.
{"material": "amorphous Zn₆₄In₂₂Zr₁₄ oxide", "nominal_atomic_percent": {"In": 9.78, "O": 55.56, "Zn": 28.44, "Zr": 6.22}, "how_its_cells_were_made": "The learned potential PET-MAD-S 1.6 cooled 6 melts of about 101 atoms (starting temperature 2800 to 3100 K) at 65 to 200 K/ps, with its pressure corrected to DFT's, to 45% of their starting temperature, and then to 300 K in a few ps. VASP, in r²SCAN+rVV10 without spin, then relaxed each glass's atoms and volume at 0 K. Springs kept the hot anions from pairing. So fast a quench leaves more disorder than a real glass has, and the composition may really crystallise or unmix.", "cell": "Number 3 of 6. One cell's values scatter about the glass's.", "atoms_in_the_cell": {"In": 10, "O": 55, "Zn": 28, "Zr": 6}, "structure": {"method": "A learned potential's quench, last relaxed in r²SCAN+rVV10 by our DFT code.", "cubic_cell_side_angstrom": 10.785, "positions_angstrom": {"In": [[0.28, 7.03, 2.82], [5.25, 3.24, 3.51], [9.92, 6.53, 8.29], [2.82, 7.35, 5.05], [7.79, 8.72, 10.25], [5.35, 9.82, 4.82], [3.67, 5.71, 2.06], [10.53, 1.01, 1.65], [1.71, 3.48, 8.66], [7.22, 2.98, 0.29]], "O": [[10.72, 2.96, 4.45], [2.24, 6.42, 3.31], [9.26, 7.86, 6.82], [3.57, 9.19, 3.9], [4.22, 7.07, 8.86], [5.68, 1.05, 4.45], [8.04, 0.14, 5.89], [8.5, 4.04, 9.6], [7.83, 2.74, 3.82], [8.23, 10.35, 8.93], [3.67, 10.35, 0.76], [10.78, 10.39, 7.93], [1.46, 0.88, 2.94], [0.0, 0.4, 5.34], [7.31, 7.7, 1.33], [10.73, 2.23, 8.52], [10.02, 4.86, 7.02], [9.39, 9.25, 0.83], [8.37, 4.54, 1.57], [1.64, 8.73, 5.96], [4.97, 3.53, 5.56], [0.53, 0.11, 10.74], [0.66, 3.07, 1.36], [2.84, 2.2, 10.0], [6.0, 4.81, 10.66], [3.22, 3.53, 2.73], [5.86, 2.28, 1.78], [6.22, 5.55, 7.5], [8.04, 2.75, 6.52], [6.02, 1.61, 10.0], [6.57, 8.46, 3.82], [9.34, 7.95, 3.65], [1.77, 2.88, 6.6], [7.68, 5.56, 4.8], [5.37, 9.26, 6.82], [4.4, 7.53, 1.19], [10.37, 5.58, 4.23], [5.08, 1.21, 7.52], [3.76, 4.07, 8.3], [8.31, 6.89, 9.51], [6.6, 10.32, 1.85], [2.87, 0.47, 5.87], [9.15, 2.03, 0.41], [2.91, 5.09, 0.23], [5.57, 5.3, 2.85], [4.7, 6.68, 5.57], [5.78, 9.36, 9.9], [9.04, 0.36, 3.09], [10.74, 5.99, 1.09], [0.58, 7.7, 9.15], [0.44, 4.89, 9.52], [2.21, 5.58, 6.14], [1.02, 8.99, 3.0], [2.85, 9.81, 8.85], [2.04, 8.17, 0.41]], "Zn": [[4.37, 5.33, 9.69], [1.24, 8.94, 7.82], [6.88, 5.84, 1.34], [2.74, 9.11, 2.04], [3.85, 10.36, 7.31], [8.75, 4.47, 3.52], [1.49, 2.77, 3.27], [4.13, 5.04, 6.6], [2.36, 0.36, 10.29], [6.14, 6.59, 4.28], [4.61, 2.47, 9.01], [0.3, 8.94, 10.7], [7.06, 1.13, 2.91], [7.04, 4.39, 6.19], [1.41, 6.38, 10.54], [2.6, 3.21, 0.85], [9.21, 3.26, 7.98], [3.64, 2.21, 6.1], [6.38, 0.1, 8.73], [9.08, 9.76, 7.1], [0.79, 1.12, 7.0], [5.28, 0.6, 0.78], [9.88, 0.66, 9.45], [5.46, 7.39, 7.31], [6.54, 1.46, 6.22], [9.02, 6.9, 5.24], [7.14, 5.42, 9.16], [5.64, 8.61, 2.04]], "Zr": [[0.61, 4.52, 5.65], [1.58, 10.28, 4.48], [8.34, 9.16, 2.54], [10.04, 4.2, 0.36], [9.13, 1.52, 4.9], [3.92, 8.55, 10.17]]}}, "density": {"method": "The volume that VASP's r²SCAN+rVV10 gave after the learned potential's quench.", "known_error": "It was 4% from the measured density (root mean square) in 45 oxide glasses and dense films.", "g_per_cm3": 5.83}, "thermal_conductivity": {"method": "Calculated by the harmonic theory of Allen and Feldman, in r²SCAN+rVV10 without spin, by our plane-wave PAW DFT code. That relaxed the cell's atoms again at its volume, to 0.003 eV/Å, and found its force constants by perturbation theory, at 500 eV and Γ. They were interpolated to 4×4×4 wavevectors, with the long-ranged forces of the Born charges. A mode's diffusivity sums its couplings to the others by the heat flux, and we gave that sum's delta function a Gaussian's standard deviation of 0.95 meV, which is four spacings of the lower half of the modes. The modes have Bose–Einstein statistics, and the structure is frozen at every temperature. Anharmonicity, the long free paths of sound waves, any electrons' heat and a film's interfaces are left out.", "known_error": "It usually reads low, and it failed its check on films. For about 55 bulk oxide glasses at room temperature, it gave a median 0.8 of the measured value, and 0.65 to 1.1 for eight in ten. About a quarter of those were measured as diffusivities, which we multiplied by our own heat capacities. For 19 oxide and nitride films the median was 0.8 too, but that range was 0.5 to 1.6, and it predicted the changes between one laboratory's films no better than assuming none. In–Zn and In–Ga–Zn oxides read 0.45 to 0.75, and no oxide of Hf or Zr could be checked. Other temperatures are nearly unchecked, and the cold values can be much lower still, as Si₃N₄'s was at 100 K.", "at_300_k_w_per_m_k": 0.822, "along_x_y_and_z_at_300_k_w_per_m_k": [0.809, 0.848, 0.81], "by_temperature_w_per_m_k": {"100 K": 0.483, "150 K": 0.623, "200 K": 0.716, "250 K": 0.779, "300 K": 0.822, "400 K": 0.874, "500 K": 0.901, "600 K": 0.917}}, "dielectric_response": {"method": "Perturbation theory in r²SCAN+rVV10 by our DFT code, on a shifted 2×2×2 mesh, with the ions' part from the harmonic modes at Γ. One soft mode can dominate that part in a cell.", "known_error": "These weren't themselves checked against measurements. In 356 oxide cells both constants were a median 2% above those of a method in VASP, whose static constant erred by about 25% against measured oxides. That one was 1.6 to 1.8 times too high for five of nine films with much La or Zr, and only 0.4 to 0.6 of the four highest measured constants, those of Nb₂O₅, SrTa₂O₆, LaLuO₃ and a bismuth borate.", "electronic_dielectric_constant": 4.31, "static_dielectric_constant": 51.1, "mean_born_charges_e": {"In": 3.22, "O": -2.21, "Zn": 2.13, "Zr": 4.96}}, "notes_on_the_results": {"remarks": ["2 of the 6 melts showed Bragg peaks at first, and ended amorphous only when cooled again, faster."]}, "run_times": ["r²SCAN+rVV10 relaxation, perturbation theory with a field and Allen–Feldman sums in our DFT code (99 atoms): 672 s on 16 vCPUs (AMD EPYC)."]}